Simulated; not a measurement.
{"formula": "TlBrO4", "space_group": "Pnma", "property": "electric field gradients and quadrupole couplings", "method": {"name": "r²SCAN", "program": "dft", "known_error": "In our tests on 74 crystals, 83 quadrupole couplings of various elements lay typically 10% from the measured ones, and within 25% four times in five, though small ones can be far off."}, "notes": ["The gradients are for atoms at rest. Vzz is the tensor's principal value of largest size. A coupling is the size of eQVzz/h, for the isotope's tabulated quadrupole moment Q (Stone, IAEA, INDC(NDS)-0833, 2021). A site's number counts its element's sites in the structure's order.", "Spin–orbit coupling is left out, which can move the gradients at and beside Tl. In our tests it moved some heavy elements' by next to nothing, and Bi's in Bi₂Se₃ by over half.", "We haven't compared a gradient at Tl with measurement, so the known error doesn't cover it.", "The remaining notes are on the crystal's structure and ground state.", "The gap in r²SCAN is typically 20 to 30% too narrow, by our tests."], "values": {"sites": {"Tl": {"Vzz_1e21_V_per_m2": -3.05, "asymmetry": 0.06}, "Br": {"Vzz_1e21_V_per_m2": -0.49, "asymmetry": 0.35, "Vzz_axis": "at 24° to its shortest bond (to O)", "isotope": "79Br", "quadrupole_coupling_size_MHz": 3.65, "highest_NQR_line_MHz": 1.86}, "O1": {"Vzz_1e21_V_per_m2": 22.3, "asymmetry": 0.01, "isotope": "17O", "quadrupole_coupling_size_MHz": 13.8, "highest_NQR_line_MHz": 4.15}, "O2": {"Vzz_1e21_V_per_m2": 22.6, "asymmetry": 0.01, "isotope": "17O", "quadrupole_coupling_size_MHz": 14.0, "highest_NQR_line_MHz": 4.19}, "O3": {"Vzz_1e21_V_per_m2": 22.1, "asymmetry": 0.01, "isotope": "17O", "quadrupole_coupling_size_MHz": 13.7, "highest_NQR_line_MHz": 4.1}}}, "structure": {"cell": {"a": 9.224, "b": 6.049, "c": 7.655}, "sites": [["Tl", "4c", 0.1764, 0.25, 0.1662], ["Br", "4c", 0.0744, 0.25, 0.6842], ["O", "4c", 0.2127, 0.25, 0.5528], ["O", "4c", 0.4239, 0.25, 0.925], ["O", "8d", 0.0823, 0.0318, 0.8089]], "relaxed_in": "r²SCAN", "starting_structure": "a calculated one from the Open Quantum Materials Database"}, "ground_state": {"method": "r²SCAN", "program": "dft", "energy_above_hull_meV_per_atom": 342, "magnetic_order": "none"}, "notes_on_the_results": {"notes": ["By Löwdin's projections, Br's p orbital along the axis of Vzz holds 0.97 electrons, and the two across it 0.98 each on average. These counts move charge from anions to cations, so they compare only between sites with like neighbours, and to about 0.03 electron. In our tests an imbalance of under 0.2 electron followed the gradient poorly."]}, "run_times": {"this_property": ["r²SCAN single point with electric field gradients (24 atoms, 96 k-points): 10 s on 16 vCPUs (AMD EPYC).", "r²SCAN single point (24 atoms, 96 k-points): 16 s on 16 vCPUs (AMD EPYC).", "Together these used 6.9 vCPU-minutes."]}}